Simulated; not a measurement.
{"series": "H adatoms on metals' hcp (10-10) faces", "what_changes": "the substrate's metal", "about": "These values are gathered from the members' own records, and the series may have further members that aren't given here. A pair of members is compared in the methods that have both. The methods disagree on it if two put it in opposite orders, each by more than any stated margin, and it's otherwise too close to tell if one is within that margin. Signs are counted likewise. A percentage is null where the mean size is within the margin. Agreement between methods doesn't show that they're right.", "quantities": [{"quantity": "barrier for hopping, in the easiest direction, in eV", "methods_and_checks": ["Plane-wave PAW in the DFT code. Sites and paths were searched on a learned potential that was corrected to each member's first method, and were converged in every semilocal one, while any hybrid's values are single points. A barrier for hopping is the highest saddle on the lowest route that was found from the adatom's lowest site to a copy of it, less that site's energy. On flat faces, mostly of metals, r²SCAN+rVV10's barriers have a median error of 26% against 87 measurements, which misses our mark of 20%."], "members": [{"member": "Co(10-10)", "RPBE": 0.198, "r²SCAN+rVV10": 0.228}, {"member": "Ru(10-10)", "note": "Its own record lists a doubt.", "PBEsol": 0.128, "r²SCAN+rVV10": 0.157, "RPBE": 0.123}], "agreement": {"margin": 0.02, "r²SCAN+rVV10 against RPBE": {"on_each_member's_sign": {"agree": 2, "disagree": 0}, "on_each_pair's_order": {"agree": 1, "disagree": 0}, "mean_difference": 0.032, "mean_absolute_difference_as_percent_of_the_mean_size": 19.9, "mean_absolute_difference_in_changes_between_members_as_percent_of_their_mean_size": 5.3}}}, {"quantity": "adsorption energy, in eV", "methods_and_checks": ["Plane-wave PAW in the DFT code. Sites and paths were searched on a learned potential that was corrected to each member's first method, and were converged in every semilocal one, while any hybrid's values are single points. An adsorption energy is from the clean slab and the free atom, and is negative where the atom binds. Against 26 measured adsorption energies of metal atoms, nearly all on metals, r²SCAN+rVV10's median error is 26% (0.53 eV; always guessing the measured median gives 15%), and it binds too strongly in 21. That misses our mark of 10%."], "members": [{"member": "Co(10-10)", "RPBE": -2.685, "r²SCAN+rVV10": -2.921}, {"member": "Ru(10-10)", "note": "Its own record lists a doubt.", "PBEsol": -3.04, "r²SCAN+rVV10": -2.962, "RPBE": -2.699}], "agreement": {"margin": 0.02, "all methods": {"on_each_member's_sign": {"agree": 2, "disagree": 0}, "on_each_pair's_order": {"agree": 0, "disagree": 0, "too_close_to_tell": 1}}, "r²SCAN+rVV10 against RPBE": {"on_each_member's_sign": {"agree": 2, "disagree": 0}, "on_each_pair's_order": {"agree": 0, "disagree": 0, "too_close_to_tell": 1}, "mean_difference": -0.25, "mean_absolute_difference_as_percent_of_the_mean_size": 9.3, "mean_absolute_difference_in_changes_between_members_as_percent_of_their_mean_size": null}}}]}